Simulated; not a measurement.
{"formula": "Mn3FeGe2", "space_group": "Ibam", "property": "orbital make-up of the electronic states", "method": {"name": "r²SCAN, with Löwdin's projections of the states", "program": "our DFT code", "known_error": "In our tests on 61 crystals, our DFT code and VASP agreed within 0.05 eV on a centre and 1 point on a share nine times in ten, but another choice of orbitals often changes a share by 10 to 60% of itself, and typically moves a centre by 0.1 eV, or by 0.3 for an early metal's d and 0.7 for a metal's p."}, "notes": ["Our DFT code projects the states on free atoms' orbitals, made orthogonal by Löwdin's method, and our own script averages over energy, so counts and shares are approximate.", "A shell's centre is the mean energy of the middle 80% of its filled states, over all its element's atoms, and its marks are the means around their 10% and 90% points. Its count includes its share of the bonds, so a formally empty shell has one too.", "Energies are from the Fermi level, and states are counted down to −12 eV, or −17 for Ge 4s and Ge 4p. A shell may have gaps between its marks, so its centre is a mean and needn't be a level. Weight in a distant band can pull a mark far out, and the centre too.", "Densities of states are of both spins, and are converged to about 5%, except beside narrow peaks and in dips. Those at the Fermi level are averaged over about 0.1 eV, so beside a steep edge they take in its tail.", "The rest of the states lies in shells that aren't named, such as most elements' outer s, or in no orbital, as between the atoms. Most metals' empty p shells aren't projected on, so their neighbours' counts and shares take in part of that weight.", "The remaining notes are on the crystal's structure and ground state.", "r²SCAN puts the magnetic metals Cr, Fe and Co too low in energy beside many of their compounds, so one that has been made can seem unstable, most of all where that element is among its competing phases.", "r²SCAN can give a metal moments that are too large, or that the real one lacks, and can choose the wrong order.", "r²SCAN's large moments on Mn made several metals' volumes over 5% too large in our tests."], "caution": "The crystal's structure or ground state is in some doubt; see the notes after the results.", "values": {"filled_shells": {"Mn 3d": {"electrons_per_atom": 5.7, "centre_eV": -2.99, "lower_mark_eV": -4.8, "upper_mark_eV": -1.2}, "Fe 3d": {"electrons_per_atom": 6.8, "centre_eV": -2.83, "lower_mark_eV": -4.8, "upper_mark_eV": -1.0}, "Ge 4s": {"electrons_per_atom": 1.5, "centre_eV": -9.58, "lower_mark_eV": -11.0, "upper_mark_eV": -4.5}, "Ge 4p": {"electrons_per_atom": 3.4, "centre_eV": -3.81, "lower_mark_eV": -6.0, "upper_mark_eV": -1.2}}, "states_at_the_fermi_level_per_eV_per_atom": 0.7, "mean_states_per_eV_per_atom_in_ranges_from_the_fermi_level": {"−1.5 to 0 eV": 0.54, "−0.3 to 0 eV": 0.48, "0 to 0.3 eV": 0.89, "0 to 1.5 eV": 0.71}, "shares_at_the_fermi_level_percent": {"Mn 3d": 52, "Ge 4p": 21, "Fe 3d": 18, "Ge 4s": 1, "the rest": 7}, "states_at_the_fermi_level_per_eV_per_atom_of_its_element": {"Mn 3d": 0.73, "Fe 3d": 0.75, "Ge 4s": 0.025, "Ge 4p": 0.45}}, "structure": {"cell": {"a": 5.229, "b": 12.783, "c": 5.231}, "sites": [["Mn", "4a", 0, 0, 0.25], ["Mn", "8j", 0.2475, 0.3296, 0], ["Fe", "4b", 0.5, 0, 0.25], ["Ge", "8j", 0.2483, 0.1327, 0]], "relaxed_in": "r²SCAN", "starting_structure": "a calculated one from the Alexandria database"}, "ground_state": {"method": "r²SCAN", "program": "our DFT code", "energy_above_hull_meV_per_atom": 8, "magnetic_order": "antiferromagnetic"}, "notes_on_the_results": {"notes": ["Within 1.5 eV of the Fermi level the density of states, per eV and atom and averaged over about 0.1 eV, is highest (1.03) at the upper end of that range. Within 1.5 eV of the Fermi level it is lowest (0.36) at −0.40 eV.", "The remaining notes are on the crystal's structure and ground state.", "Against the structure on which the magnetic orders were first compared, the lowest one's relaxation strains the crystal by up to 3.3% and shifts atoms by up to 0.06 Å."]}, "run_times": {"this_property": ["Our DFT code, r²SCAN single point with density of states (24 atoms, 147 k-points, 1,014-point k-mesh for the density of states, spin-polarised): 1.9 min on 16 vCPUs (AMD EPYC)."]}}